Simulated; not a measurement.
{"formula": "Ba6As2NBr3", "space_group": "C2/m", "property": "Bader charges", "method": {"name": "r²SCAN+rVV10, with Bader's analysis of the density", "program": "our DFT code", "known_error": "In our tests on over 100 crystals, our DFT code's and VASP's mean charges of an element differed by 0.01 e in the median, and by about 0.3 e at most, in perchlorates, where our DFT code's match a calculation with all the electrons."}, "notes": ["A Bader charge is not an oxidation state: in a salt it's usually smaller, and in an alloy it also counts how the atoms share the space.", "Our own script averages the atoms' charges, and gives any maximum of the density on a bond between two like atoms of a non-metal or metalloid to those atoms.", "The remaining notes are on the crystal's structure and ground state.", "The gap in r²SCAN+rVV10 is typically 20 to 30% too narrow, by our tests."], "structure": {"cell": {"a": 7.863, "b": 13.63, "c": 8.267, "beta": 108.7}, "sites": [["Ba", "4i", 0.2292, 0, 0.7959], ["Ba", "8j", 0.2198, 0.1505, 0.2066], ["As", "4g", 0, 0.3336, 0], ["N", "2a", 0, 0, 0], ["Br", "2d", 0, 0.5, 0.5], ["Br", "4h", 0, 0.1716, 0.5]], "relaxed_in": "r²SCAN+rVV10", "starting_structure": "a calculated one from the Alexandria database"}, "values": {"mean_charges_e": {"Ba": 1.35, "As": -1.83, "N": -1.9, "Br": -0.84}, "mean_basin_volumes_Å3": {"Ba": 29.5, "As": 44.8, "N": 23.9, "Br": 43.1}}, "ground_state": {"method": "r²SCAN+rVV10", "program": "our DFT code", "energy_above_hull_meV_per_atom": 32, "magnetic_order": "none"}, "run_times": {"this_property": ["Our DFT code, r²SCAN+rVV10 single point with Bader charges (12 atoms, 100 k-points): 18 s on 16 vCPUs (Intel Xeon)."]}}